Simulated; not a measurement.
{"formula": "La5Ru3Ga2", "space_group": "I2_13", "property": "electric field gradients and quadrupole couplings", "method": {"name": "r²SCAN", "program": "dft", "known_error": "In our tests on 74 crystals, 83 quadrupole couplings of various elements lay typically 10% from the measured ones, and within 25% four times in five, though small ones can be far off."}, "notes": ["The gradients are for atoms at rest. Vzz is the tensor's principal value of largest size. A coupling is the size of eQVzz/h, for the isotope's tabulated quadrupole moment Q (Stone, IAEA, INDC(NDS)-0833, 2021). A site's number counts its element's sites in the structure's order."], "caution": "Some of these results are doubtful; see the notes after them.", "structure": {"cell": {"a": 9.902}, "sites": [["La", "8a", 0.1069, 0.1069, 0.1069], ["La", "12b", 0.442, 0, 0.25], ["Ru", "12b", 0.8684, 0, 0.25], ["Ga", "8a", 0.2928, 0.2928, 0.2928]], "relaxed_in": "r²SCAN", "starting_structure": "a calculated one from the Open Quantum Materials Database"}, "values": {"sites": {"La1": {"Vzz_1e21_V_per_m2": -4.77, "asymmetry": 0.0, "isotope": "139La", "quadrupole_coupling_size_MHz": 23.8, "highest_NQR_line_MHz": 5.09}, "La2": {"Vzz_1e21_V_per_m2": 12.4, "asymmetry": 0.68, "isotope": "139La", "quadrupole_coupling_size_MHz": 61.7, "highest_NQR_line_MHz": 12.6}, "Ru": {"Vzz_1e21_V_per_m2": -15.8, "asymmetry": 0.8, "isotope": "101Ru", "quadrupole_coupling_size_MHz": 176, "highest_NQR_line_MHz": 48.1}, "Ga": {"Vzz_1e21_V_per_m2": 6.96, "asymmetry": 0.0, "Vzz_axis": "along ⟨111⟩", "isotope": "69Ga", "quadrupole_coupling_size_MHz": 28.8, "highest_NQR_line_MHz": 14.4}}}, "ground_state": {"method": "r²SCAN", "program": "dft", "energy_above_hull_meV_per_atom": 0, "magnetic_order": "none"}, "notes_on_the_results": {"notes": ["Among the atoms of Ga, Vzz lies along 4 different directions.", "By Löwdin's projections, Ga's p orbital along the axis of Vzz holds 0.71 electrons, and the two across it 0.78 each on average. These counts move charge from anions to cations, so they compare only between sites with like neighbours, and to about 0.03 electron. In our tests an imbalance of under 0.2 electron followed the gradient poorly.", "At La1, La2 and Ru, a coarser mesh of k-points may change the gradient by up to a quarter, or by 0.04 × 10²¹ V/m² where it is small."]}, "run_times": {"this_property": ["r²SCAN single point with electric field gradients, 2 runs (20 atoms): 15 s (6×6×6 k-mesh) and 25 s (8×8×8 k-mesh) on 16 vCPUs (AMD EPYC).", "r²SCAN single point (20 atoms, 6×6×6 k-mesh): 22 s on 16 vCPUs (AMD EPYC).", "Together these used 17 vCPU-minutes."]}}